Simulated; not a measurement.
{"series": "Crystals in P4/mmm with 1 Hg, 1+4 Pd and 1 X in the primitive cell: Hall coefficients", "what_changes": "the element X, and at times its site or the structure's type", "about": "These values are gathered from the members' own records, and the series may have further members that aren't given here. A pair of members is compared in the methods that have both. The methods disagree on it if two put it in opposite orders, each by more than any stated margin, and it's otherwise too close to tell if one is within that margin. Signs are counted likewise. A percentage is null where the mean size is within the margin. Agreement between methods doesn't show that they're right.", "quantities": [{"quantity": "the mean weak-field Hall coefficient at 295 K, for equal mean free paths, in 1e-10 m³/C", "methods_and_checks": ["Plane-wave PAW DFT, on perfect crystals at zero pressure, some of which may really be disordered, or stable only at another pressure or temperature. The main method is r²SCAN. Every method takes the main one's 0 K lattice. The transport is semiclassical, and the scattering isn't calculated: all states are assumed to have equal paths. The mean is a third of the Hall tensor's trace, and is negative for electrons. Our Hall coefficients missed their lab check, which was fixed beforehand for equal paths. In 15 nonmagnetic compounds at room temperature, two of them silicides and none an aluminide, the main method's differed from the measured ones by a median 59%, with one sign wrong, and 5 of 14 elements' signs were wrong too. For equal times the compounds' differed by 57%, with no sign wrong. With the phonons' own scattering they differed by 39%, with no sign wrong, in the 14 that gave a value. Most of the measurements are of films or were read off figures, and three doubtful ones were left out. Other studies of three of our worst misses, which we looked for only afterwards, differ from those used by up to tenfold and lie nearer to ours, so these figures may overstate our errors up to twofold."], "members": [{"member": "Pd5HgP (P4/mmm)", "note": "The mean Hall coefficient's sign depends on the scattering: r²SCAN's for equal paths is the opposite of that for equal times, and so may be wrong.", "r²SCAN": 1.43, "PBEsol": 1.13, "LAK": 1.78, "HSE06": 2.1, "r²SCAN with spin–orbit coupling": 1.28}, {"member": "Pd5HgAs (P4/mmm)", "note": "For a field along at least one axis, the Hall coefficient's sign depends on the scattering.", "r²SCAN": 1.73, "PBEsol": 1.37, "LAK": 2.09, "HSE06": 2.47, "r²SCAN with spin–orbit coupling": 1.55}, {"member": "Pd5HgSe (P4/mmm)", "note": "For a field along at least one axis, the Hall coefficient's sign depends on the scattering.", "r²SCAN": 3.84, "PBEsol": 2.3, "LAK": 6.87, "HSE06": 6.72, "r²SCAN with spin–orbit coupling": 3.49}], "agreement": {"margin": 0.05, "all methods": {"on_each_member's_sign": {"agree": 3, "disagree": 0}, "on_each_pair's_order": {"agree": 3, "disagree": 0}}, "PBEsol against r²SCAN": {"on_each_member's_sign": {"agree": 3, "disagree": 0}, "on_each_pair's_order": {"agree": 3, "disagree": 0}, "mean_difference": -0.733, "mean_absolute_difference_as_percent_of_the_mean_size": 31.4, "mean_absolute_difference_in_changes_between_members_as_percent_of_their_mean_size": 51.5}, "LAK against r²SCAN": {"on_each_member's_sign": {"agree": 3, "disagree": 0}, "on_each_pair's_order": {"agree": 3, "disagree": 0}, "mean_difference": 1.25, "mean_absolute_difference_as_percent_of_the_mean_size": 53.4, "mean_absolute_difference_in_changes_between_members_as_percent_of_their_mean_size": 111.2}, "HSE06 against r²SCAN": {"on_each_member's_sign": {"agree": 3, "disagree": 0}, "on_each_pair's_order": {"agree": 3, "disagree": 0}, "mean_difference": 1.43, "mean_absolute_difference_as_percent_of_the_mean_size": 61.3, "mean_absolute_difference_in_changes_between_members_as_percent_of_their_mean_size": 91.7}, "r²SCAN with spin–orbit coupling against r²SCAN": {"on_each_member's_sign": {"agree": 3, "disagree": 0}, "on_each_pair's_order": {"agree": 3, "disagree": 0}, "mean_difference": -0.227, "mean_absolute_difference_as_percent_of_the_mean_size": 9.7, "mean_absolute_difference_in_changes_between_members_as_percent_of_their_mean_size": 8.3}}}, {"quantity": "the mean weak-field Hall coefficient at 295 K, for equal relaxation times, in 1e-10 m³/C", "methods_and_checks": ["Plane-wave PAW DFT, on perfect crystals at zero pressure, some of which may really be disordered, or stable only at another pressure or temperature. The main method is r²SCAN. Every method takes the main one's 0 K lattice. The transport is semiclassical, and the scattering isn't calculated: all states are assumed to have equal times. The mean is a third of the Hall tensor's trace, and is negative for electrons. Our Hall coefficients missed their lab check, which was fixed beforehand for equal paths. In 15 nonmagnetic compounds at room temperature, two of them silicides and none an aluminide, the main method's differed from the measured ones by a median 59%, with one sign wrong, and 5 of 14 elements' signs were wrong too. For equal times the compounds' differed by 57%, with no sign wrong. With the phonons' own scattering they differed by 39%, with no sign wrong, in the 14 that gave a value. Most of the measurements are of films or were read off figures, and three doubtful ones were left out. Other studies of three of our worst misses, which we looked for only afterwards, differ from those used by up to tenfold and lie nearer to ours, so these figures may overstate our errors up to twofold."], "members": [{"member": "Pd5HgP (P4/mmm)", "note": "The mean Hall coefficient's sign depends on the scattering: r²SCAN's for equal paths is the opposite of that for equal times, and so may be wrong.", "r²SCAN": -0.29, "PBEsol": -0.527, "LAK": 0.003, "HSE06": -0.083, "r²SCAN with spin–orbit coupling": -0.389}, {"member": "Pd5HgAs (P4/mmm)", "note": "For a field along at least one axis, the Hall coefficient's sign depends on the scattering.", "r²SCAN": 0.182, "PBEsol": 0.055, "LAK": 0.359, "HSE06": 0.345, "r²SCAN with spin–orbit coupling": 0.119}, {"member": "Pd5HgSe (P4/mmm)", "note": "For a field along at least one axis, the Hall coefficient's sign depends on the scattering.", "r²SCAN": 3.29, "PBEsol": 4.17, "LAK": 5.71, "HSE06": 5.36, "r²SCAN with spin–orbit coupling": 3.29}], "agreement": {"margin": 0.05, "all methods": {"on_each_member's_sign": {"agree": 2, "disagree": 0, "too_close_to_tell": 1}, "on_each_pair's_order": {"agree": 3, "disagree": 0}}, "PBEsol against r²SCAN": {"on_each_member's_sign": {"agree": 3, "disagree": 0}, "on_each_pair's_order": {"agree": 3, "disagree": 0}, "mean_difference": 0.172, "mean_absolute_difference_as_percent_of_the_mean_size": 33.1, "mean_absolute_difference_in_changes_between_members_as_percent_of_their_mean_size": 31.2}, "LAK against r²SCAN": {"on_each_member's_sign": {"agree": 2, "disagree": 0, "too_close_to_tell": 1}, "on_each_pair's_order": {"agree": 3, "disagree": 0}, "mean_difference": 0.963, "mean_absolute_difference_as_percent_of_the_mean_size": 76.8, "mean_absolute_difference_in_changes_between_members_as_percent_of_their_mean_size": 62.7}, "HSE06 against r²SCAN": {"on_each_member's_sign": {"agree": 3, "disagree": 0}, "on_each_pair's_order": {"agree": 3, "disagree": 0}, "mean_difference": 0.813, "mean_absolute_difference_as_percent_of_the_mean_size": 64.9, "mean_absolute_difference_in_changes_between_members_as_percent_of_their_mean_size": 53.3}, "r²SCAN with spin–orbit coupling against r²SCAN": {"on_each_member's_sign": {"agree": 3, "disagree": 0}, "on_each_pair's_order": {"agree": 3, "disagree": 0}, "mean_difference": -0.054, "mean_absolute_difference_as_percent_of_the_mean_size": 4.3, "mean_absolute_difference_in_changes_between_members_as_percent_of_their_mean_size": 2.8}}}, {"quantity": "the transverse magnetoresistance at 295 K, in 10 T and for a path of 10 nm, in %", "methods_and_checks": ["Plane-wave PAW DFT, on perfect crystals at zero pressure, some of which may really be disordered, or stable only at another pressure or temperature. The main method is r²SCAN. Every method takes the main one's 0 K lattice. The transport is semiclassical, and the scattering isn't calculated: all states are assumed to have equal paths. It's a mean over three axes at right angles, and has no lab check."], "members": [{"member": "Pd5HgP (P4/mmm)", "r²SCAN": 1.4, "PBEsol": 1.4, "LAK": 1.4, "HSE06": 1.5, "r²SCAN with spin–orbit coupling": 1.3}, {"member": "Pd5HgAs (P4/mmm)", "r²SCAN": 1.8, "PBEsol": 1.7, "LAK": 1.8, "HSE06": 1.9, "r²SCAN with spin–orbit coupling": 1.6}, {"member": "Pd5HgSe (P4/mmm)", "r²SCAN": 2.3, "PBEsol": 2.5, "LAK": 2.2, "HSE06": 2.1, "r²SCAN with spin–orbit coupling": 2.3}], "agreement": {"margin": 0.01, "all methods": {"on_each_member's_sign": {"agree": 3, "disagree": 0}, "on_each_pair's_order": {"agree": 3, "disagree": 0}}, "PBEsol against r²SCAN": {"on_each_member's_sign": {"agree": 3, "disagree": 0}, "on_each_pair's_order": {"agree": 3, "disagree": 0}, "mean_difference": 0.0333, "mean_absolute_difference_as_percent_of_the_mean_size": 5.5, "mean_absolute_difference_in_changes_between_members_as_percent_of_their_mean_size": 33.3}, "LAK against r²SCAN": {"on_each_member's_sign": {"agree": 3, "disagree": 0}, "on_each_pair's_order": {"agree": 3, "disagree": 0}, "mean_difference": -0.0333, "mean_absolute_difference_as_percent_of_the_mean_size": 1.8, "mean_absolute_difference_in_changes_between_members_as_percent_of_their_mean_size": 11.1}, "HSE06 against r²SCAN": {"on_each_member's_sign": {"agree": 3, "disagree": 0}, "on_each_pair's_order": {"agree": 3, "disagree": 0}, "mean_difference": 0.0, "mean_absolute_difference_as_percent_of_the_mean_size": 7.3, "mean_absolute_difference_in_changes_between_members_as_percent_of_their_mean_size": 33.3}, "r²SCAN with spin–orbit coupling against r²SCAN": {"on_each_member's_sign": {"agree": 3, "disagree": 0}, "on_each_pair's_order": {"agree": 3, "disagree": 0}, "mean_difference": -0.1, "mean_absolute_difference_as_percent_of_the_mean_size": 5.5, "mean_absolute_difference_in_changes_between_members_as_percent_of_their_mean_size": 22.2}}}]}